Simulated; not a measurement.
{"formula": "TiRhPdIn", "space_group": "I-4m2", "property": "Bader charges", "method": {"name": "r²SCAN, with Bader's analysis of the density", "program": "our DFT code", "known_error": "In our tests on over 100 crystals, our DFT code's and VASP's mean charges of an element differed by 0.01 e in the median, and by about 0.3 e at most, in perchlorates, where our DFT code's match a calculation with all the electrons."}, "notes": ["A Bader charge is not an oxidation state: in a salt it's usually smaller, and in an alloy it also counts how the atoms share the space.", "Our own script averages the atoms' charges, and gives any maximum of the density on a bond between two like atoms of a non-metal or metalloid to those atoms.", "Electrons between the atoms, as in an electride, count as an atom's unless the density has a maximum there."], "structure": {"cell": {"a": 4.136, "c": 7.397}, "sites": [["Ti", "2a", 0, 0, 0], ["Rh", "2c", 0, 0.5, 0.25], ["Pd", "2d", 0, 0.5, 0.75], ["In", "2b", 0, 0, 0.5]], "relaxed_in": "r²SCAN", "starting_structure": "a calculated one from the Alexandria database"}, "values": {"mean_charges_e": {"Ti": 1.46, "Rh": -0.99, "Pd": -0.84, "In": 0.37}, "mean_basin_volumes_Å3": {"Ti": 10.1, "Rh": 19.1, "Pd": 18.2, "In": 15.8}}, "ground_state": {"method": "r²SCAN", "program": "our DFT code", "energy_above_hull_meV_per_atom": 23, "magnetic_order": "none"}, "run_times": {"this_property": ["Our DFT code, r²SCAN single point with Bader charges (4 atoms, 3,456 k-points): 28 s on 4 vCPUs (AMD EPYC)."]}}